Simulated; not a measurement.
{"formula": "BaGe(AsO4)2", "space_group": "C2/m", "property": "surface energy and band edges", "of": {"face": "(1 1 -2)", "termination": "O, with O at 0.22 Å, O at 0.88 Å, O at 1.06 Å and BaGeAs2 at 1.41 Å beneath it as cut"}, "method": {"name": "r²SCAN on a slab, with HSE06 for the band edges that are marked so", "program": "dft", "known_error": "In our tests on ten faces, ionisation energies were on average 0.4 eV off in HSE06 and 0.8 in r²SCAN, and up to 1.1 and 1.7 too low (MgO), and seven faces' affinities 0.3 and 0.4 eV off on average, and up to 0.9 and 1.2; the surface energy is untested."}, "notes": ["The band edges are the crystal's own, and leave out the face's states in the gap.", "The cut parts a slightly buckled plane of atoms, and a face that ends in the whole plane can have very different values.", "The cut breaks 10.7 Ba–O (2.76 to 3.13 Å) and 3.6 Ge–O (1.90 Å) bonds per nm², for the two new faces together.", "The slab is bare and stoichiometric. A learned potential (PET-OMat) chose its cut and starting positions, from which r²SCAN relaxed it, with its middle held. A reconstruction may have been missed.", "The remaining notes are on the crystal's structure and ground state.", "The gap in r²SCAN is typically 20 to 30% too narrow, by our tests."], "structure": {"cell": {"a": 8.107, "b": 5.324, "c": 7.814, "beta": 94.98}, "sites": [["Ba", "2a", 0, 0, 0], ["Ge", "2c", 0, 0, 0.5], ["As", "4i", 0.3712, 0, 0.6936], ["O", "4i", 0.2284, 0, 0.5246], ["O", "4i", 0.3149, 0, 0.8929], ["O", "8j", 0.0047, 0.2426, 0.3223]], "relaxed_in": "r²SCAN", "starting_structure": "a calculated one from the Materials Project", "slab": {"atoms": 72, "thickness_A": 18.0, "surface_cell": {"a": 4.85, "b": 11.65, "gamma": 97.7}}}, "values": {"surface_energy_J_per_m2": 0.62, "ionisation_energy_eV": 8.14, "electron_affinity_eV": 4.28, "ionisation_energy_hse06_eV": 9.04, "electron_affinity_hse06_eV": 3.95, "gap_at_face_eV": 3.44, "filled_surface_states_above_valence_top_eV": 0.41, "tensile_surface_stress_averaged_over_directions_N_per_m": 1.1, "outer_atoms_move_out_from_slab_middle_A": {"O": -0.14}}, "ground_state": {"method": "r²SCAN", "program": "dft", "energy_above_hull_meV_per_atom": 0, "magnetic_order": "none"}, "run_times": {"this_property": ["The learned potential PET-OMat, first guess at the structure, which DFT may not use (12 atoms): 9 s on 4 vCPUs (AMD EPYC).", "The learned potential PET-OMat, screening and relaxations of candidate slabs, 3 runs (at most 128 atoms): from 82 s (1 face) to 7.5 min (13 faces) on 16 vCPUs, summing to 12 min.", "r²SCAN relaxation in a fixed cell (48 atoms, 8 k-points, cell with vacuum, 5 steps): 4 s on one H100 GPU.", "r²SCAN relaxation in a fixed cell, 2 runs (cell with vacuum): 16 s (36 atoms, 12 k-points, 6 steps) and 22 s (48 atoms, 8 k-points, 7 steps) on 16 vCPUs (AMD EPYC).", "r²SCAN single point, 5 runs: from 8 s (12 atoms, 80 k-points) to 52 s (48 atoms, 10 k-points, cell with vacuum) on 4 vCPUs, summing to 2.8 min.", "r²SCAN single point (36 atoms, 12 k-points, cell with vacuum): 15 s on 16 vCPUs (AMD EPYC).", "r²SCAN relaxation in a fixed cell, 3 runs (cell with vacuum): from 74 s (72 atoms, 8 k-points, 8 steps) to 1.9 min (72 atoms, 8 k-points, 7 steps) on 16 vCPUs (Intel Xeon), summing to 4.7 min.", "r²SCAN single point, 4 runs (cell with vacuum): from 19 s (48 atoms, 6 k-points) to 70 s (72 atoms, 10 k-points) on 16 vCPUs (Intel Xeon), summing to 2.9 min.", "r²SCAN single point, 2 runs (6 k-points, cell with vacuum): 57 s (36 atoms) and 61 s (48 atoms) on 4 vCPUs (Intel Xeon).", "r²SCAN single point with band energies, 3 runs (bands at 22 k-points, cell with vacuum): from 75 s (60 atoms, 12 k-points) to 2.3 min (72 atoms, 10 k-points) on 16 vCPUs (Intel Xeon), summing to 5.5 min.", "r²SCAN single point with band energies, 2 runs (12 atoms, bands at 1 k-point): 11 s (30 k-points) and 13 s (48 k-points) on 4 vCPUs (Intel Xeon).", "HSE06 single point with band energies (12 atoms, 30 k-points, bands at 3 k-points): 7 s on 16 vCPUs (Intel Xeon).", "HSE06 single point, 3 runs (6 k-points, cell with vacuum): from 31 s (36 atoms) to 3.0 min (48 atoms) on 16 vCPUs, summing to 5.5 min.", "Together these used 8.7 vCPU-hours and 4 s of an H100.", "These runs were for 3 cuts of its faces together."]}}